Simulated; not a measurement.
{"formula": "Ba2Ag3In4Ge", "space_group": "P-4m2", "property": "relaxed structure and formation energy", "method": {"name": "r²SCAN", "program": "dft", "known_error": "On alloys and other crystals with few anions or none in our tests, it missed measured formation enthalpies by 0.05 eV per atom and volumes by 1.5% on average. Its competing phases and elements may have used any of our builds. Put on one zero, their energies agreed within 0.13 meV per atom in nine of ten, but about one magnetic run in fifty ended in another state."}, "notes": ["A learned potential took the relaxation's first steps, and DFT finished it. No distortion of lower symmetry was looked for, except any that an order of spins or orbitals brings, so the crystal may be unstable against one.", "The hull is built from a list of measured and predicted phases of these elements, in the same method. Most of those were relaxed by a learned potential and then loosely by DFT, which in a few left the potential's cell as it was.", "In our tests the cohesive energies of 22 transition metals missed by 0.4 eV per atom on average, and a compound carries its elements' errors in proportion.", "The states at the Fermi level are averaged over about 0.1 eV.", "A label such as Ag1 counts that element's sites, in the structure's order.", "The formation energy is relative to bcc Ba, fcc Ag, tetragonal In and diamond Ge.", "Our list of phases has no other structure of this formula, so none was compared."], "values": {"formation_energy_eV_per_atom": -0.379, "energy_above_hull_meV_per_atom": 58, "cohesive_energy_eV_per_atom": 2.99, "band_gap_eV": 0.0, "states_at_fermi_level_per_eV_per_atom": 0.54, "unenhanced_sommerfeld_coefficient_mJ_per_K2_per_mol_of_atoms": 1.27, "density_g_per_cm3": 7.0, "volume_Å3_per_atom": 26.81, "magnetic_order": "none", "dimensions_of_bonding": 3, "is_polar": false, "nearest_neighbours_Å": {"Ag–In": 2.79, "In–Ge": 2.83, "Ba–In": 3.64}, "neighbours": {"Ba": "8 In (4 at 3.64 and 4 at 3.83 Å), 6 Ag (4 at 3.67 and 2 at 3.74 Å) and 2 Ge at 3.74 Å", "Ag1": "4 In at 2.83 Å, 4 Ge at 3.38 Å and 4 Ba at 3.74 Å [distorted cuboctahedron]", "Ag2": "5 In (1 at 2.79 and 4 at 2.86 Å) and 4 Ba at 3.67 Å", "In1 and In2": "4 Ag at 2.86 Å, 4 In at 3.38 Å and 4 Ba at 3.83 Å [distorted cuboctahedron]", "In3": "3 Ag (1 at 2.79 and 2 at 2.83 Å), 2 Ge at 2.83 Å and 4 Ba at 3.64 Å", "Ge": "4 In at 2.83 Å, 4 Ag at 3.38 Å and 4 Ba at 3.74 Å [distorted cuboctahedron]"}, "lowest_mixture_of_other_formulas": [{"formula": "BaAgIn3", "space_group": "I4mm", "share_of_atoms": 0.667, "formation_energy_eV_per_atom": -0.47, "structure_is_from": "OQMD"}, {"formula": "Ba2AgGe3", "space_group": "Fddd", "share_of_atoms": 0.2, "formation_energy_eV_per_atom": -0.621, "structure_is_by_analogy": true}, {"formula": "Ag", "share_of_atoms": 0.133}], "energy_above_that_mixture_meV_per_atom": 58}, "structure": {"cell": {"a": 4.775, "c": 11.758}, "sites": [["Ba", "2g", 0, 0.5, 0.2451], ["Ag", "1a", 0, 0, 0], ["Ag", "2g", 0, 0.5, 0.6336], ["In", "1c", 0.5, 0.5, 0.5], ["In", "1d", 0, 0, 0.5], ["In", "2g", 0, 0.5, 0.8707], ["Ge", "1b", 0.5, 0.5, 0]], "relaxed_in": "r²SCAN", "before_relaxation": {"source": "a calculated one from the Alexandria database", "space_group": "P-4m2", "cell": {"a": 4.801, "c": 11.971}, "sites": [["Ba", "2g", 0, 0.5, 0.2449], ["Ag", "1a", 0, 0, 0], ["Ag", "2g", 0, 0.5, 0.6354], ["In", "1c", 0.5, 0.5, 0.5], ["In", "1d", 0, 0, 0.5], ["In", "2g", 0, 0.5, 0.8698], ["Ge", "1b", 0.5, 0.5, 0]]}}, "notes_on_the_results": {"notes": ["No lower state came from starting with parallel spins."]}, "run_times": {"relaxation_and_ground_state": ["The learned potential PET-MAD, first guess at the structure, which DFT may not use (10 atoms): 14 s on 4 vCPUs (Intel Xeon).", "r²SCAN single point, 5 runs (10 atoms): from 15 s (128 k-points, light settings) to 32 s (384 k-points) on 4 vCPUs (AMD EPYC), summing to 1.9 min.", "r²SCAN relaxation (10 atoms, 144 k-points, 5 steps): 13 s on 16 vCPUs (AMD EPYC).", "r²SCAN single point with band energies (10 atoms, 192 k-points, bands at 104 k-points): 17 s on 16 vCPUs (AMD EPYC).", "Together these used 17 vCPU-minutes."]}}